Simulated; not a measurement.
{"formula": "Y6O5F8", "space_group": "P2_1/c", "property": "orbital make-up of the electronic states", "method": {"name": "r²SCAN, with Löwdin's projections of the states", "program": "our DFT code", "known_error": "In our tests on 61 crystals, our DFT code and VASP agreed within 0.05 eV on a centre and 1 point on a share nine times in ten, but another choice of orbitals often changes a share by 10 to 60% of itself, and typically moves a centre by 0.1 eV, or by 0.3 for an early metal's d and 0.7 for a metal's p."}, "notes": ["Our DFT code projects the states on free atoms' orbitals, made orthogonal by Löwdin's method, and our own script averages over energy, so counts and shares are approximate.", "A shell's centre is the mean energy of the middle 80% of its filled states, over all its element's atoms, and its marks are the means around their 10% and 90% points. Its count includes its share of the bonds, so a formally empty shell has one too.", "What a shell has below the lowest energy that is counted, as in the 2s bands of N, O and F, is left out, so its count can be short.", "Energies are from the valence-band top, and states are counted down to −12 eV. A shell may have gaps between its marks, so its centre is a mean and needn't be a level. Weight in a distant band can pull a mark far out, and the centre too.", "The shares of the highest filled and the lowest empty state are means over any states that are degenerate with them. Those within 0.3 eV can differ, since a flatter band nearby can outweigh that state.", "The rest of the states lies in shells that aren't named, such as most elements' outer s, or in no orbital, as between the atoms. At the lowest empty state it is so large that the named shells are a poor description. Most metals' empty p shells aren't projected on, so their neighbours' counts and shares take in part of that weight.", "The d shell of Y is wide enough to take in part of the neighbours' states, so its weight in the filled states can be too high.", "The remaining notes are on the crystal's structure and ground state.", "The gap in r²SCAN is typically 20 to 30% too narrow, by our tests."], "structure": {"cell": {"a": 5.43, "b": 5.533, "c": 33.085, "beta": 90.2}, "sites": [["Y", "4e", 0.2021, 0.2266, 0.4173], ["Y", "4e", 0.2076, 0.2316, 0.0824], ["Y", "4e", 0.211, 0.7156, 0.6651], ["Y", "4e", 0.2107, 0.7485, 0.5], ["Y", "4e", 0.2116, 0.7417, 0.8357], ["Y", "4e", 0.2241, 0.2088, 0.2506], ["O", "4e", 0.0134, 0.0217, 0.542], ["O", "4e", 0.0116, 0.0223, 0.9581], ["O", "4e", 0.0311, 0.508, 0.1276], ["O", "4e", 0.0233, 0.5079, 0.3747], ["O", "4e", 0.0387, 0.0119, 0.7896], ["F", "4e", 0.047, 0.0121, 0.7085], ["F", "4e", 0.3865, 0.6657, 0.7502], ["F", "4e", 0.4072, 0.1259, 0.3142], ["F", "4e", 0.407, 0.1432, 0.1851], ["F", "4e", 0.4449, 0.6084, 0.8883], ["F", "4e", 0.4597, 0.6004, 0.614], ["F", "4e", 0.48, 0.0751, 0.0375], ["F", "4e", 0.4799, 0.0769, 0.4625]], "relaxed_in": "r²SCAN", "starting_structure": "a calculated one from the Materials Project"}, "values": {"filled_shells": {"Y 4d": {"electrons_per_atom": 1.1, "centre_eV": -2.98, "lower_mark_eV": -5.4, "upper_mark_eV": -1.0}, "O 2p": {"electrons_per_atom": 4.9, "centre_eV": -1.42, "lower_mark_eV": -2.5, "upper_mark_eV": -0.4}, "F 2p": {"electrons_per_atom": 5.6, "centre_eV": -4.13, "lower_mark_eV": -5.5, "upper_mark_eV": -2.8}}, "shares_within_0.3_eV_of_the_valence_band_top_percent": {"O 2p": 90, "Y 4d": 5, "F 2p": 2, "the rest": 3}, "shares_within_0.3_eV_of_the_conduction_band_bottom_percent": {"Y 4d": 83, "F 2p": 4, "O 2p": 4, "the rest": 9}, "shares_of_the_highest_filled_state_percent": {"O 2p": 91, "Y 4d": 5, "F 2p": 2, "the rest": 2}, "shares_of_the_lowest_empty_state_percent": {"Y 4d": 33, "O 2p": 1, "F 2p": 1, "the rest": 64}}, "ground_state": {"method": "r²SCAN", "program": "our DFT code", "energy_above_hull_meV_per_atom": 13, "magnetic_order": "none"}, "run_times": {"this_property": ["Our DFT code, r²SCAN single point with density of states (76 atoms, 75 k-points, 300-point k-mesh for the density of states): 5.3 min on 16 vCPUs (AMD EPYC)."]}}